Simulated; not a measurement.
{"formula": "C", "space_group": "Fd-3m", "property": "a dopant's or impurity's charge states, levels and formation energy", "of": {"defect": "interstitial Cu"}, "series": ["Guests between the atoms in C (Fd-3m)", "Cu between the atoms in different crystals"], "results": {"r²SCAN": {"method": {"name": "r²SCAN supercell at one k-point, searched from several starting structures in PBEsol, with more supplied afterwards, corrected for its size, and set against HSE06's band edges, with the energies of the states that are stable or nearly so from a larger supercell of 280 atoms", "program": "VASP 6.6.1 for the supercells and the alignment of the band edges, and our DFT code for the host's permittivities, gap in HSE06 and competing phases, with our own scripts for the search, the relaxations and the size correction", "known_error": "As it's run here, against 10 measured levels of interstitials (all in Si or Ge), this method was 0.08 eV off on average, or 7% of the gap (18% at worst), where guessing mid-gap is 27% off. Any that it didn't find in the gap (2) count as at its edge. That passed our mark. The tests of the method as it's run here weren't blind: the calculation, and our rules for which values count, were refined after results on those cases had been seen, though nothing was fitted to them. Formation energies were checked only for 8 interstitial 3d metals in Si, and were 0.43 eV (16%) from measured ones on average, and mostly too low.", "formation_energies": "They are VASP's, all lowered by 0.15 eV, which is our DFT code's difference from it on single points at a charge of +1, each with its own elements. That is because VASP's PAW files here are lighter."}, "values": {"host_band_gap_in_HSE06_eV": 5.3, "stable_charges": [1, -1, -2], "transition_levels": [{"charges": "+1/-1", "above_valence_band_eV": 2.75, "below_conduction_band_eV": 2.54}, {"charges": "-1/-2", "above_valence_band_eV": 4.0, "below_conduction_band_eV": 1.3}], "formation_energy_with_fermi_level_at_valence_band_top_eV": {"+1": 14.41, "0": 17.58, "-1": 19.92, "-2": 23.92}, "formation_energy_with_fermi_level_in_mid_gap_eV": 17.06, "growth_for_these_energies": {"favours_the_defect": "most", "chemical_potentials_from_elements_at_0_K_eV": {"Cu": 0.0}, "in_equilibrium_with": ["elemental Cu"]}, "unpaired_electrons": {"+1": 0, "-1": 2, "-2": 1}, "capture_of_a_carrier": {"charge_before": 0, "captures": "electron", "zero_phonon_line_eV": 2.96, "relaxation_energy_eV": 2.2, "mean_phonon_energy_meV": null, "huang_rhys_factor": null, "classical_barrier_to_nonradiative_capture_eV": null, "emission_peak_if_radiative_eV": null, "emission_width_at_300_K_eV": null}}, "bader_charges": {"method": "Bader's partition of r²SCAN's density in our DFT code, on VASP's structures and spins, in units of e. They are usually much smaller than formal charges.", "by_the_cell's_charge": {"+1": {"guest": 0.83, "nearest_neighbours": [{"element": "C", "count": 10, "mean_charge": -0.14, "in_the_perfect_crystal": 0.0}]}, "−1": {"guest": 0.67, "nearest_neighbours": [{"element": "C", "count": 5, "mean_charge": -0.16, "in_the_perfect_crystal": 0.0}]}, "−2": {"guest": 0.61, "nearest_neighbours": [{"element": "C", "count": 5, "mean_charge": -0.15, "in_the_perfect_crystal": 0.0}]}}}, "second_code": {"method": "Our DFT code repeated the stable states in r²SCAN as single points on VASP's structures and spins, with its own PAW files and its own energies of the elements. It then searched each for a lower electronic state, with the spin free and the atoms held. The structures, the band edges, any change in a larger supercell and any hydrogen-like estimate are taken from the first calculation, so those aren't checked.", "levels_above_valence_band": {"(+1/−1)": {"VASP_eV": 2.75, "dft_eV": 2.78, "difference_as_percent_of_the_gap": 0.4}, "(−1/−2)": {"VASP_eV": 4.0, "dft_eV": 4.0, "difference_as_percent_of_the_gap": 0.0}}, "formation_energy_from_the_elements_in_mid_gap": {"VASP_eV": 17.21, "dft_eV": 17.06, "difference_as_percent": -0.9}, "search_by_charge": {"+1": "It found no state more than 0.05 eV lower.", "−1": "It found no state more than 0.05 eV lower.", "−2": "It found no state more than 0.05 eV lower."}}}, "HSE06": {"method": {"name": "HSE06 supercell at one k-point, with the atoms relaxed from where r²SCAN left them after a search in PBEsol, and from the structures that were supplied afterwards, and corrected for its size, with r²SCAN's changes of energy in a larger supercell of 280 atoms", "program": "Our DFT code, after the semilocal runs in VASP 6.6.1, with our own scripts for the search, the relaxations and the size correction", "known_error": "As it's run here, against 9 measured levels of interstitials (all in Si or Ge), this method was 0.13 eV off on average, or 12% of the gap (28% at worst), where guessing mid-gap is 26% off. Any that it didn't find in the gap (2) count as at its edge. That missed our pass mark, since it lacked over a fifth of the levels. It gave no value for 1 more. The tests of the method as it's run here weren't blind: the calculation, and our rules for which values count, were refined after results on those cases had been seen, though nothing was fitted to them."}, "values": {"host_band_gap_eV": 5.3, "stable_charges": [1, -1, -2], "transition_levels": [{"charges": "+1/-1", "above_valence_band_eV": 2.88, "below_conduction_band_eV": 2.42}, {"charges": "-1/-2", "above_valence_band_eV": 3.84, "below_conduction_band_eV": 1.46}]}}, "DD-RSH-CAM": {"method": {"name": "DD-RSH-CAM supercell at one k-point, with the atoms relaxed from where r²SCAN left them after a search in PBEsol, and from the structures that were supplied afterwards, and corrected for its size, with r²SCAN's changes of energy in a larger supercell of 280 atoms", "program": "Our DFT code, after the semilocal runs in VASP 6.6.1, with our own scripts for the search, the relaxations and the size correction", "known_error": "As it's run here, against 9 measured levels of interstitials (all in Si or Ge), this method was 0.23 eV off on average, or 20% of the gap (54% at worst), and mostly too high, where guessing mid-gap is 26% off. Any that it didn't find in the gap (2) count as at its edge. That missed our pass mark, since it lacked over a fifth of the levels. It gave no value for 1 more. The tests of the method as it's run here weren't blind: the calculation, and our rules for which values count, were refined after results on those cases had been seen, though nothing was fitted to them."}, "values": {"host_band_gap_eV": 5.56, "stable_charges": [1, -1, -2], "transition_levels": [{"charges": "+1/-1", "above_valence_band_eV": 3.2, "below_conduction_band_eV": 2.36}, {"charges": "-1/-2", "above_valence_band_eV": 3.98, "below_conduction_band_eV": 1.58}]}}}, "agreement": "The functionals r²SCAN, HSE06 and DD-RSH-CAM agree that this defect can turn positive (a donor level) or negative (an acceptor level), and that it is stable at a charge of +1, −1 and −2. A level counts here however deep it is, and needn't dope the crystal. Of the levels that can be compared, (+1/−1) differs most: r²SCAN, HSE06 and DD-RSH-CAM put it 52%, 54% and 58% of the way up their gaps, and differ by 6% of the gap. These results aren't independent: they share the structures that were supplied, the hybrids otherwise start from r²SCAN's structures and spins, or from each other's, and try no other charge, and r²SCAN takes HSE06's band edges.", "formation_energy_from_the_elements_in_mid_gap": {"about": "The guest comes from its element at 0 K, and any atom that it replaces returns to its own, so no compound limits their chemical potentials. The Fermi level is in the middle of HSE06's gap, and each method has its own lowest charge there. The elements have r²SCAN's structures and magnetic orders in each method, but for weak moments and moves worth under 0.05 eV, and any change that r²SCAN found in a larger supercell is added in each. Unless it's noted otherwise, the r²SCAN and rev-vdW-DF2 values are VASP's, shifted by our DFT code's difference from it on single points in r²SCAN. The HSE06 value comes from the same code and supercells as its levels, with no dispersion forces. The rev-vdW-DF2 value comes from single points in VASP on r²SCAN's structures and spins, at each charge within 0.5 eV of the lowest in r²SCAN. HSE06's and rev-vdW-DF2's formation energies haven't been checked against measurements.", "r²SCAN": {"program": "VASP, shifted towards our DFT code", "charge": 1, "energy_eV": 17.06}, "HSE06": {"program": "our DFT code", "charge": 1, "energy_eV": 17.09, "by_charge_with_fermi_level_at_valence_band_top_eV": {"+1": 14.44, "−1": 20.2, "−2": 24.04}}, "rev-vdW-DF2": {"program": "VASP, shifted towards our DFT code", "charge": 1, "energy_eV": 17.0}, "agreement": {"on_the_sign": "they agree", "spread_eV": 0.09, "spread_as_percent_of_the_mean_size": 1}}, "explaining_quantities": {"about": "These are for the first supercell, and the charges that came out stable, except those whose energy is only an estimate. Each functional relaxes from the last one's structure, and stops once it's predicted to gain under 8 meV more (16 in r²SCAN, after its first step), so distances may be a few hundredths of an Å off its own minimum, or still the last one's. One k-point can split bonds that should be equal, by as much as 6% for a soft centre in a narrow gap, and so a splitting of that size doesn't show a real distortion. A guest's move off its site may be false too. Orbitals are Kohn–Sham ones at the supercell's one k-point, which misses the band edges, and count from that functional's own valence-band top with no correction for the cell's charge, so they aren't transition levels. The nearest atoms needn't all be bonded.", "host_band_edges_on_r²SCAN's_structure_with_the_mean_potentials_aligned": {"r²SCAN": {"valence_band_top_eV": 0.0, "conduction_band_bottom_eV": 4.33}, "HSE06": {"valence_band_top_eV": -0.6, "conduction_band_bottom_eV": 4.7}}, "host_static_permittivity_in_r²SCAN_principal_values": [5.8, 5.8, 5.8], "r²SCAN": {"moments_and_shares": "within VASP's atomic spheres", "by_charge": {"+1": {"no_atom_moved_in_this_functional": true, "nearest_atoms_Å": {"C": [1.73, 1.73, 1.73, 1.74, 1.89, 1.9, 1.9, 1.92, 1.92, 1.93]}, "largest_move_of_a_host_atom_Å": 0.2, "the_cell's_moment_μB": 0, "highest_filled_orbital": {"eV": -0.27, "percent_on_the_guest": 6}, "lowest_empty_orbital": {"eV": 4.59, "percent_on_the_guest": 7}}, "-1": {"nearest_atoms_Å": {"C": [1.76, 1.79, 1.81, 1.85, 1.93]}, "largest_move_of_a_host_atom_Å": 2.21, "the_cell's_moment_μB": 2, "moment_on_the_guest_μB": 0.3, "highest_filled_orbital": {"eV": 1.56, "percent_on_the_guest": 6}, "lowest_empty_orbital": {"eV": 2.28, "percent_on_the_guest": 40}}, "-2": {"nearest_atoms_Å": {"C": [1.77, 1.8, 1.8, 1.84, 1.92]}, "largest_move_of_a_host_atom_Å": 2.2, "the_cell's_moment_μB": 1, "moment_on_the_guest_μB": 0.0, "highest_filled_orbital": {"eV": 2.57, "percent_on_the_guest": 43}, "lowest_empty_orbital": {"eV": 4.11, "percent_on_the_guest": 0}}}}, "HSE06": {"moments_and_shares": "Hirshfeld's and Voronoi's, in our DFT code", "by_charge": {"+1": {"nearest_atoms_Å": {"C": [1.72, 1.72, 1.73, 1.74, 1.89, 1.9, 1.9, 1.92, 1.92, 1.93]}, "largest_move_of_a_host_atom_Å": 0.19, "the_cell's_moment_μB": 0, "highest_filled_orbital": {"eV": -0.33, "percent_on_the_guest": 2}, "lowest_empty_orbital": {"eV": 5.59, "percent_on_the_guest": 2}}, "-1": {"nearest_atoms_Å": {"C": [1.76, 1.8, 1.81, 1.86, 1.92]}, "largest_move_of_a_host_atom_Å": 2.21, "the_cell's_moment_μB": 2, "moment_on_the_guest_μB": 0.3, "highest_filled_orbital": {"eV": 1.64, "percent_on_the_guest": 1}, "lowest_empty_orbital": {"eV": 3.17, "percent_on_the_guest": 26}}, "-2": {"nearest_atoms_Å": {"C": [1.76, 1.81, 1.81, 1.85, 1.9]}, "largest_move_of_a_host_atom_Å": 2.2, "the_cell's_moment_μB": 1, "moment_on_the_guest_μB": 0.01, "highest_filled_orbital": {"eV": 2.54, "percent_on_the_guest": 24}, "lowest_empty_orbital": {"eV": 4.88, "percent_on_the_guest": 0}}}}, "DD-RSH-CAM": {"moments_and_shares": "Hirshfeld's and Voronoi's, in our DFT code", "by_charge": {"+1": {"nearest_atoms_Å": {"C": [1.72, 1.72, 1.72, 1.73, 1.9, 1.9, 1.9, 1.92, 1.92, 1.93]}, "largest_move_of_a_host_atom_Å": 0.19, "the_cell's_moment_μB": 0, "highest_filled_orbital": {"eV": -0.36, "percent_on_the_guest": 2}, "lowest_empty_orbital": {"eV": 5.9, "percent_on_the_guest": 2}}, "-1": {"nearest_atoms_Å": {"C": [1.76, 1.8, 1.81, 1.86, 1.92]}, "largest_move_of_a_host_atom_Å": 2.21, "the_cell's_moment_μB": 2, "moment_on_the_guest_μB": 0.32, "highest_filled_orbital": {"eV": 1.58, "percent_on_the_guest": 0}, "lowest_empty_orbital": {"eV": 3.61, "percent_on_the_guest": 25}}, "-2": {"nearest_atoms_Å": {"C": [1.76, 1.81, 1.81, 1.85, 1.9]}, "largest_move_of_a_host_atom_Å": 2.2, "the_cell's_moment_μB": 1, "moment_on_the_guest_μB": 0.01, "highest_filled_orbital": {"eV": 2.41, "percent_on_the_guest": 20}, "lowest_empty_orbital": {"eV": 5.25, "percent_on_the_guest": 0}}}}}, "structure": {"host": {"relaxed_in": "r²SCAN", "relaxed_by": "our DFT code", "origin_choice": 2, "cell": {"a": 3.56}, "sites": [["C", "8a", 0.125, 0.125, 0.125]], "starting_structure": "a measured one from the Crystallography Open Database"}, "defect_in_r²SCAN": {"supercell_vectors_Å": [[7.119, -7.119, 0.0], [7.119, 0.0, 7.119], [0.0, -7.119, 7.119]], "the_16_nearest_atoms_from_the_guest_by_charge_Å": {"+1": [["C", -1.02, -0.99, -0.98], ["C", 1.0, 1.02, -0.97], ["C", 0.99, -0.98, 1.03], ["C", -1.0, 1.0, 1.02], ["C", -0.01, 0.02, -1.89], ["C", -0.01, -1.9, 0.03], ["C", 1.9, 0.02, 0.02], ["C", -1.92, 0.01, 0.02], ["C", 0.0, 1.92, 0.02], ["C", 0.0, 0.0, 1.93], ["C", 0.89, -0.89, -2.68], ["C", 0.89, -2.69, -0.88], ["C", 2.69, -0.89, -0.88], ["C", -0.91, 0.91, -2.68], ["C", -0.91, -2.69, 0.92], ["C", -2.71, 0.91, -0.88]], "-1": [["C", -1.35, 0.79, 0.82], ["C", 1.08, 0.78, -1.2], ["C", 1.07, -1.21, 0.8], ["C", -0.95, -1.13, -1.11], ["C", 0.53, 1.31, 1.32], ["C", -0.69, 1.65, 1.67], ["C", -1.93, 1.6, -0.22], ["C", 0.04, 1.56, -1.97], ["C", 1.94, 1.6, -0.29], ["C", -1.94, -0.25, 1.62], ["C", 1.94, -0.3, 1.61], ["C", 0.03, -1.99, 1.58], ["C", -1.79, -0.22, -1.97], ["C", -1.79, -1.99, -0.2], ["C", 1.82, -0.21, -2.0], ["C", 1.82, -2.01, -0.19]], "-2": [["C", -1.37, 0.79, 0.79], ["C", 1.03, 0.82, -1.23], ["C", 1.03, -1.23, 0.82], ["C", -0.96, -1.11, -1.11], ["C", 0.52, 1.3, 1.31], ["C", -0.71, 1.65, 1.65], ["C", 1.91, 1.61, -0.31], ["C", 1.91, -0.31, 1.61], ["C", -1.95, 1.61, -0.23], ["C", -1.95, -0.23, 1.61], ["C", 0.02, 1.59, -1.99], ["C", 0.02, -1.99, 1.59], ["C", -1.8, -0.21, -1.98], ["C", -1.8, -1.98, -0.21], ["C", 1.79, -0.18, -2.0], ["C", 1.79, -2.0, -0.18]]}}}, "notes": {"on all the methods": ["Charges from +3 to −3 were calculated, in a supercell of 128 atoms whose images lie 10.1 Å apart. There, at one mean-value k-point, away from Γ, VASP relaxed 112 defect structures with PBEsol, and then, with r²SCAN, the best at each charge that the defect held. A relaxation stops, often at its first step in the second functional, once it is predicted to gain under 4 meV more in the first or 8 meV in the second (16 after its first step), and that gain is counted. One that runs out of steps may have up to 50 meV left. The size correction (after Kumagai and Oba) uses a static permittivity of 5.8. Of the structures in PBEsol, 88 began from random places, at charges of +1, 0, −1 and −2. An earlier best structure at each such charge was also relaxed further in PBEsol, towards a tolerance of 0.2 meV. Where PBEsol left other forms near the best there, the lowest few were relaxed in r²SCAN too. Last, seven in PBEsol began from the best structure of a nearby charge. That stage, with its finds carried to nearby charges, lowered the first supercell's own state by 1.17 eV at −2 and 1.58 eV at −3. After all that, two more structures were supplied, since other runs of ours suggested a lower state or a further stable charge. At −1 and −2 there were two that we had reached by relaxations, at this charge or others, from a structure that our searches by DFT had found for another guest in this crystal. Each was relaxed in r²SCAN in the first supercell and, if it was sound there, in the larger one, which decides. That lowered r²SCAN's own state by 2.06 eV at −1 and 2.36 eV at −2. Each form that we had reached so was also tried in PBEsol at any nearby charge where it seemed promising, and only the best were supplied.", "But for what was supplied, only its likeliest places and some random ones were calculated, so a lower one may have been missed.", "A guest that takes a host atom's site, and leaves that atom between the others, can count as this defect too, but the search often misses such forms. The values aren't compared with those of the two as separate defects, which may cost less.", "At a charge of −1 and −2 it has in effect taken one C's site in the first supercell, so the atom without a site is the host's.", "At a charge of −1 and −2 the larger supercell changed the energy by far more than is usual, so the two cells may have relaxed to different structures, and the energies and levels there are less sure.", "Only the nearest neighbours are listed, so longer bonds may be left out.", "Every value leaves out spin–orbit coupling, which in r²SCAN hardly changes the host's gap.", "The host was relaxed with its symmetry kept. On a coarser k-mesh that both codes took, VASP's gap with the supercell's PAW files differs from our DFT code's in HSE06 by −0.018 eV (−0.3%), and in DD-RSH-CAM by −0.009 eV (−0.2%).", "DD-RSH-CAM's share of exact exchange comes from the electronic permittivity in r²SCAN, and wasn't made self-consistent. Fitted to the screening in the random-phase approximation on r²SCAN's bands, its inverse range is 1.68 Å⁻¹.", "The search can still miss a lower structure. In 91 settled defects of a random sample, twelve further random starting structures at each charge that they held lowered the least energy at some Fermi level by over 0.1 eV in 11, in r²SCAN's first supercell. The median of those falls was 0.4 eV (17% of the gap), and the largest 1.9 eV. Counting unstable charges too, 27 of 424 states fell by over 0.1 eV. This record's search had one more round than was tested there, and how often that still misses a structure wasn't measured.", "To scale any error here, 0.1 eV is 1.9% of this crystal's gap in HSE06. The tests and other runs of ours that the methods' notes cite mostly used earlier builds of the programs."], "on r²SCAN": ["Aligned by the mean electrostatic potential, HSE06's valence-band top lies 0.60 eV below r²SCAN's, and its conduction-band bottom 0.38 eV above r²SCAN's, whose gap is 4.33 eV with the supercell's settings. Unless it is said below, a deep level stays put while those edges move, so its depth changes by that edge's shift.", "With r²SCAN, VASP also relaxed the states that are stable or nearly so in a larger supercell, of 280 atoms whose images lie 12.8 Å apart, and corrected them likewise. That changed their energies by −0.16 eV at +1, −0.40 eV at 0, −0.69 eV at −1 and −0.65 eV at −2. The results include those changes, while the structures are the first cell's. Any other charge takes the change of the nearest one that was repeated. Counting from the valence-band top, the first cell alone gave (+1/−1) at 3.02 eV; (−1/−2) at 3.95 eV. A still larger cell might move (+1/−1) and the formation energy by up to as much again, either way.", "The level (+1/−1) takes more than one electron at once (negative U), and there the charge 0 lies 0.41 eV higher.", "At a charge of +1, it has 10 C at 1.73 to 1.93 Å. At a charge of −1, with two unpaired electrons and 57% of the atoms' spin on two C and one Cu, it has 5 C at 1.76 to 1.93 Å, and one C atom has moved 2.2 Å away from it. At a charge of −2, with one unpaired electron and 59% of the atoms' spin on one C, it has 5 C at 1.77 to 1.92 Å, and one C atom has moved 2.2 Å away from it.", "At a charge of 0 the defect can capture an electron from the conduction-band bottom, which frees 2.96 eV. The atoms then rearrange, by 12.6 amu^½ Å in mass-weighted distance, and give 2.20 eV to phonons, so the emission peaks at 0.76 eV. That relaxation includes its change of +0.20 eV from the first supercell to the larger one in r²SCAN, since that cell changed the two charges' energies unequally. An atom moves by 1.5 Å or more, even to the nearest copy of the final structure. Any error in HSE06's gap passes into these energies. So this capture's relaxation may include a step from one well to another, which one pair of parabolas doesn't describe, and no phonon energy, Huang–Rhys factor, barrier or width is given. The two charges' structures weren't found in matching places and orientations, and copies that are alike in the crystal can differ in energy in this supercell at its one k-point. So the final state was relaxed again from its copy nearest the initial structure, and ended 0.12 eV lower. The relaxation above is to the state as first found, and is unsure by at least that difference, which is 5% of it. This capture is at the level (0/−1), 2.34 eV above the valence-band top and 2.96 eV below the conduction-band bottom. That isn't among the levels above, since the state at a charge of 0 misses being stable by 0.41 eV where it comes nearest. In that state, with one unpaired electron and 70% of the atoms' spin on three C and one Cu, it has 6 C at 1.66 to 1.85 Å. This isn't the light of a transition within Cu's own d or f shells, which wasn't calculated. By these energies so much of what the capture frees goes to phonons that it would hardly give light, so its peak is only for information. In our tests of an earlier version of this method in GaN, emission peaks were 0.15 to 0.9 eV too low, or 4 to 26% of its gap.", "Where Cu has a partly filled d or f shell, its levels are less sure, since r²SCAN misplaces such a shell.", "With the Fermi level at the valence-band top, the formation energy is 32.58 eV at a charge of −3. By these runs that charge is never stable, and in a larger cell the defect may not keep it.", "HSE06 often makes so wide a gap too narrow, by a few tenths of an eV or, in the widest, by over 2 eV, so levels may lie further from one edge or both than is given, and one just inside the true gap may be missed. The edges' error also passes into the formation energies of charged states, and of those with a shallow or localised carrier.", "The chemical potentials rest on energies at 0 K in r²SCAN, by our DFT code, of the elements, the host and any competing phases, each relaxed within its symmetry and searched for lower magnetic states in small cells. Those phases were picked from lists of known and predicted crystals by earlier calculations and learned potentials' estimates, so one may have been missed. Unmeasured cells that seem to be only the host with a little of the guest weren't counted."], "on HSE06": ["Our DFT code then relaxed the perfect cell and seven of the defect's structures in HSE06, on the same lattice. The perfect cell's atoms hardly moved. The valence-band top is the perfect cell's highest level, moved by HSE06's step from its k-point to the true top, and the gap of 5.3 eV is HSE06's by our DFT code.", "At each structure's end our DFT code searched for a lower electronic state, with the net spin free. The atoms were held in that search, so it can miss a state that is lower only once they have moved. For the states that count it found none more than 0.03 eV lower.", "Last, this hybrid relaxed the defect straight from each supplied structure. At −1 and −2 that gave the state that counts, whose gain on relaxing is from there.", "With r²SCAN, VASP also relaxed the states that are stable or nearly so in a larger supercell, of 280 atoms whose images lie 12.8 Å apart, and corrected them likewise. That changed their energies by −0.16 eV at +1, −0.40 eV at 0, −0.69 eV at −1 and −0.65 eV at −2. HSE06 wasn't run in that cell, and its energies at those charges are given the same changes. A still larger cell might move a level by up to as much again, either way. Any other charge takes the change of the nearest one that was repeated.", "As the Fermi level rises through the gap, the defect's charge goes from +1 to −1, then −2. (+1/−1) lies 2.88 eV above the valence-band top and 2.42 eV below the conduction-band bottom. It takes more than one electron at once (negative U), and there the charge 0 lies 0.40 eV higher. (−1/−2) lies 3.84 eV above the valence-band top and 1.46 eV below the conduction-band bottom.", "Counting from the valence-band top, the study from r²SCAN's energies, in the same gap, has (+1/−1) at 2.75 eV; (−1/−2) at 4.00 eV.", "At a charge of +1, it has 10 C at 1.72 to 1.93 Å. At a charge of −1, with two unpaired electrons and 48% of the atoms' spin on two C and one Cu, it has 5 C at 1.76 to 1.92 Å, and one C atom has moved 2.2 Å away from it. At a charge of −2, with one unpaired electron and 46% of the atoms' spin on one C, it has 5 C at 1.76 to 1.90 Å, and one C atom has moved 2.2 Å away from it.", "The defect's own relaxation in HSE06 gained 0.01 eV at +1, 0.01 eV at 0, 0.01 eV at −1, 0.01 eV at −2 and 0.02 eV at −3.", "The following capture's numbers are only for information, and aren't settled, since one of its two states isn't counted as stable. At a charge of 0 the defect can capture an electron from the conduction-band bottom, which frees 2.82 eV. The atoms then rearrange, by 12.6 amu^½ Å in mass-weighted distance, and give 2.07 eV to phonons, so the emission peaks at 0.75 eV. That relaxation includes its change of +0.20 eV from the first supercell to the larger one in r²SCAN, since that cell changed the two charges' energies unequally. An atom moves by 1.5 Å or more, even to the nearest copy of the final structure. Any error in HSE06's gap passes into these energies. So this capture's relaxation may include a step from one well to another, which one pair of parabolas doesn't describe, and no phonon energy, Huang–Rhys factor, barrier or width is given. The two charges' structures weren't found in matching places and orientations, and copies that are alike in the crystal can differ in energy in this supercell at its one k-point. So the final state was relaxed again from its copy nearest the initial structure, and ended 0.10 eV lower. The relaxation above is to the state as first found, and is unsure by at least that difference, which is 5% of it. This capture is at the level (0/−1), 2.48 eV above the valence-band top and 2.82 eV below the conduction-band bottom. That isn't among the levels above, since the state at a charge of 0 misses being stable by 0.40 eV where it comes nearest. In that state, with one unpaired electron and 61% of the atoms' spin on three C and one Cu, it has 6 C at 1.67 to 1.86 Å.", "Where Cu has a partly filled d or f shell, its levels are less sure, since its starting structures and spins come mostly from semilocal functionals, and a hybrid too can misplace such a shell.", "HSE06 often makes so wide a gap too narrow, by a few tenths of an eV or, in the widest, by over 2 eV, so levels may lie further from one edge or both than is given, and one just inside the true gap may be missed."], "on DD-RSH-CAM": ["Our DFT code then relaxed the perfect cell and seven of the defect's structures in DD-RSH-CAM, on the same lattice. The perfect cell's atoms hardly moved. The valence-band top is the perfect cell's highest level, moved by DD-RSH-CAM's step from its k-point to the true top, and the gap of 5.6 eV is DD-RSH-CAM's by our DFT code. DD-RSH-CAM's share of exact exchange falls from 100% at short range to 17% at long range, which is the inverse of the crystal's electronic permittivity, and is half way between at 0.3 Å.", "At each structure's end our DFT code searched for a lower electronic state, with the net spin free. The atoms were held in that search, so it can miss a state that is lower only once they have moved. For the states that count it found none more than 0.03 eV lower.", "Last, this hybrid relaxed the defect straight from each supplied structure. At −1 and −2 that gave the state that counts, whose gain on relaxing is from there.", "With r²SCAN, VASP also relaxed the states that are stable or nearly so in a larger supercell, of 280 atoms whose images lie 12.8 Å apart, and corrected them likewise. That changed their energies by −0.16 eV at +1, −0.40 eV at 0, −0.69 eV at −1 and −0.65 eV at −2. DD-RSH-CAM wasn't run in that cell, and its energies at those charges are given the same changes. A still larger cell might move a level by up to as much again, either way. Any other charge takes the change of the nearest one that was repeated.", "As the Fermi level rises through the gap, the defect's charge goes from +1 to −1, then −2. (+1/−1) lies 3.20 eV above the valence-band top and 2.36 eV below the conduction-band bottom. It takes more than one electron at once (negative U), and there the charge 0 lies 0.38 eV higher. (−1/−2) lies 3.98 eV above the valence-band top and 1.58 eV below the conduction-band bottom.", "Counting from the valence-band top, the study from r²SCAN's energies, in HSE06's gap of 5.3 eV, has (+1/−1) at 2.75 eV; (−1/−2) at 4.00 eV. That puts (+1/−1) 2.54 eV and (−1/−2) 1.30 eV below HSE06's conduction-band bottom.", "At a charge of +1, it has 10 C at 1.72 to 1.93 Å. At a charge of −1, with two unpaired electrons and 50% of the atoms' spin on two C and one Cu, it has 5 C at 1.76 to 1.92 Å, and one C atom has moved 2.2 Å away from it. At a charge of −2, with one unpaired electron and 46% of the atoms' spin on one C, it has 5 C at 1.76 to 1.90 Å, and one C atom has moved 2.2 Å away from it.", "The defect's own relaxation in DD-RSH-CAM gained 0.01 eV at +1, 0.01 eV at 0, 0.01 eV at −1, 0.02 eV at −2 and 0.02 eV at −3.", "The following capture's numbers are only for information, and aren't settled, since one of its two states isn't counted as stable. At a charge of −1 the defect can capture a hole from the valence-band top, which frees 2.82 eV. Its luminescence isn't settled, since its relaxation energy depends too much on the supercell, so these numbers are only for information. The atoms then rearrange, by 12.6 amu^½ Å in mass-weighted distance, and give 0.49 eV to phonons, so the emission peaks at 2.33 eV. That relaxation includes its change of −0.35 eV from the first supercell to the larger one in r²SCAN, since that cell changed the two charges' energies unequally. An atom moves by 1.5 Å or more, even to the nearest copy of the final structure. Any error in DD-RSH-CAM's gap passes into these energies. So this capture's relaxation may include a step from one well to another, which one pair of parabolas doesn't describe, and no phonon energy, Huang–Rhys factor, barrier or width is given. This capture is at the level (0/−1), 2.82 eV above the valence-band top and 2.74 eV below the conduction-band bottom. That isn't among the levels above, since the state at a charge of 0 misses being stable by 0.38 eV where it comes nearest. In that state, with one unpaired electron and 63% of the atoms' spin on three C and one Cu, it has 6 C at 1.67 to 1.85 Å.", "Where Cu has a partly filled d or f shell, its levels are less sure, since its starting structures and spins come mostly from semilocal functionals, and a hybrid too can misplace such a shell."]}, "run_times": ["HSE06 single point, with a search for lower states, in our DFT code (128 atoms): 159 s on 8 vCPUs (AMD EPYC).", "HSE06 relaxation, with a search for lower states, in our DFT code, 3 runs (128 to 129 atoms): 114 to 605 s each on 8 vCPUs (AMD EPYC, Intel Xeon).", "HSE06 band edges of the host in our DFT code (2 atoms): 4 s on 16 vCPUs (AMD EPYC).", "HSE06 relaxation, with a search for lower states, in our DFT code, 3 runs (129 atoms): 12 to 40 s each on one H200.", "DD-RSH-CAM single point, with a search for lower states, in our DFT code (128 atoms): 202 s on 8 vCPUs (AMD EPYC).", "DD-RSH-CAM relaxation, with a search for lower states, in our DFT code, 3 runs (128 to 129 atoms): 118 to 653 s each on 8 vCPUs (AMD EPYC, Intel Xeon).", "DD-RSH-CAM band edges of the host in our DFT code (2 atoms): 6 s on 16 vCPUs (AMD EPYC).", "DD-RSH-CAM relaxation, with a search for lower states, in our DFT code, 3 runs (129 atoms): 23 to 42 s each on one H200.", "HSE06 relaxation, with a search for lower states, in our DFT code, 3 runs (129 atoms): 26 to 51 s each on one H100.", "HSE06 single point, with a search for lower states, in our DFT code (129 atoms): 13 s on one H100.", "DD-RSH-CAM relaxation, with a search for lower states, in our DFT code, 3 runs (129 atoms): 26 to 42 s each on one H100.", "DD-RSH-CAM single point, with a search for lower states, in our DFT code (129 atoms): 23 s on one H100.", "HSE06 single point of a reference in our DFT code (1 atoms): 20 s on 8 vCPUs (AMD EPYC).", "r²SCAN single point, with a search for lower states, in our DFT code, 4 runs (128 to 129 atoms): 45 to 148 s each on 8 vCPUs (AMD EPYC, AMD EPYC 9755, Intel Xeon).", "r²SCAN single point of a reference in our DFT code (1 atoms): 4 s on 8 vCPUs (AMD EPYC)."]}